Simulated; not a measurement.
{"formula": "Rb4La3CeO8", "space_group": "R-3m", "property": "magnetic ordering temperature, exchange couplings and magnons", "method": {"name": "r²SCAN+U (U = 1 eV on Ce) fit to collinear orders' energies, with a classical Monte Carlo", "program": "The DFT code and UppASD 6.0.2", "known_error": "Our tests had too few crystals with such spins to give its error."}, "notes": ["These values belong to the calculated collinear order, which may well not be the real one, and another order would have others.", "The couplings are from the energies of collinear orders, with the relaxed crystal held. 6 runs were made, in cells of up to 32 atoms. The k-meshes have 18 to 25 points.", "The remaining notes are on the crystal's structure and ground state.", "In our tests on UO₂, CeO₂ and CeF₃, the gap in r²SCAN+U was about 1 to 3 eV too narrow (against the measured gaps in Chen and Kaltsoyannis, J. Phys. Chem. C 126, 11426, 2022; Lukens et al., Chemical Science, 2023; and Itoh et al., Journal of Luminescence, 2009).", "r²SCAN+U can choose the wrong magnetic order, or give one to a crystal that really has none."], "caution": "Some of these results are doubtful; see the notes after them.", "structure": {"cell": {"a": 7.449, "c": 19.599}, "sites": [["Rb", "3a", 0, 0, 0], ["Rb", "9e", 0.5, 0, 0], ["La", "9d", 0.5, 0, 0.5], ["Ce", "3b", 0, 0, 0.5], ["O", "6c", 0, 0, 0.2274], ["O", "18h", 0.1652, 0.8348, 0.5607]], "relaxed_in": "r²SCAN+U (U = 1 eV on Ce)", "starting_structure": "a calculated one from the Alexandria database"}, "values": {"curie_temperature_K": null}, "ground_state": {"method": "r²SCAN+U", "program": "dft", "energy_above_hull_meV_per_atom": 0, "magnetic_order": "ferromagnetic", "kind_of_order_is_decided_in_this_method": false}, "notes_on_the_results": {"notes": ["Because of the f moments of Ce, none of the figures below is given as a value.", "They are fitted to E = −Σ J e·e over pairs of unit vectors, so a positive J favours parallel spins. There are 2 couplings, out to 7.8 Å, which take in those of longer bonds. The fit misses the energies by 0.00 meV per spin, where those energies span 0.03 meV per spin. The spins are Ce 1.0 μB, by the orders' net moments. Spin–orbit coupling is left out, and the functional describes the f moments of Ce badly, so what follows may be far from the truth.", "No coupling reaches 0.01 meV, so its spins are as good as free, and there are no values.", "The remaining notes are on the crystal's structure and ground state.", "The magnetic order is undecided, since the lowest states are too close to rank with confidence. The spins lie 7.4 Å or more apart and hardly couple, so they would be paramagnetic at all but the lowest temperatures."]}, "run_times": {"this_property": ["r²SCAN+U single point, 6 runs (32 atoms, spin-polarised): from 26 s (25 k-points) to 53 s (18 k-points) on 16 vCPUs (Intel Xeon), summing to 4.0 min."]}}